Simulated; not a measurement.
{"formula": "Zn2AlO2N", "space_group": "Cmc2_1", "property": "self-trapping of a carrier as a small polaron", "of": {"carrier": "electron"}, "method": {"name": "r²SCAN supercell at one k-point, searched from several distortions in PBEsol, with the carrier's self-interaction avoided by taking its energy from an orbital of the distorted, neutral cell and its forces from a run with a twentieth of it", "program": "VASP 6.6.1, with our DFT code for the permittivities", "known_error": "In 34 cases in oxides and halides, of which only three were free holes, it agreed with measurement on whether a carrier traps itself."}, "notes": ["A starting distortion around a single atom was calculated for Zn, and for no other element.", "The remaining notes are on the crystal's structure and ground state.", "The gap of an oxide of Zn, Cd, In or tetravalent Sn in r²SCAN is often half the real one."], "structure": {"cell": {"a": 9.463, "b": 5.531, "c": 5.169}, "sites": [["Zn", "8b", 0.1594, 0.1751, 0], ["Al", "4a", 0, 0.3406, 0.4963], ["O", "8b", 0.1551, 0.1761, 0.6045], ["N", "4a", 0, 0.3548, 0.1405]], "relaxed_in": "r²SCAN", "starting_structure": "a calculated one from the Alexandria database"}, "values": {"trapping_energy_eV": 0.0}, "ground_state": {"method": "r²SCAN", "program": "our DFT code", "energy_above_hull_meV_per_atom": 10, "magnetic_order": "none"}, "notes_on_the_results": {"notes": ["The supercell has 72 atoms, and its images lie 9.5 Å apart. In that cell, at one mean-value k-point, away from Γ, VASP relaxed two starting distortions with PBEsol, in which none bound the electron, and then the likeliest of them with r²SCAN. In r²SCAN, at that k-point, the undistorted cell's lowest empty orbital is 35% on Zn, 35% on O and 25% on N, counting only what lies within spheres about the atoms, which would miss much of it if it is s-like.", "No self-trapped electron was found. From the likeliest starting structure it spread too far to count as localised in both functionals, even when the forces that it exerts on the atoms were artificially increased. So the trapping energy is given as 0. A large polaron, wider than the cell, isn't ruled out."]}, "run_times": {"this_property": ["Our DFT code, r²SCAN single point (12 atoms, 72 k-points): 8 s on 4 vCPUs (AMD EPYC).", "Our DFT code, r²SCAN DFPT Γ-point phonons, permittivity and Born charges with their ground state (12 atoms, 120 k-points, further k-points of its own for the field's response): 38 s on 16 vCPUs (AMD EPYC)."]}}